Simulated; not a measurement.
{"formula": "Mn2Ge", "space_group": "P-62m", "property": "relaxed structure and formation energy", "method": {"name": "r²SCAN", "program": "our DFT code", "known_error": "On magnetic metals in our tests, it missed measured formation enthalpies by 0.08 eV per atom and volumes by 2% on average. Its competing phases and elements may have used one too. Put on one zero, their energies agreed within 0.13 meV per atom in nine of ten, but about one magnetic run in fifty ended in another state."}, "notes": ["A learned potential took the relaxation's first steps, and DFT finished it. No distortion of lower symmetry was looked for, except any that an order of spins or orbitals brings, so the crystal may be unstable against one.", "The hull is built from a list of measured and predicted phases of these elements, in the same method. Most of those were relaxed by a learned potential and then loosely by DFT, which in a few left the potential's cell as it was.", "In our tests the cohesive energies of 22 transition metals missed by 0.4 eV per atom on average, and a compound carries its elements' errors in proportion.", "The states at the Fermi level are averaged over about 0.1 eV.", "A label such as Mn1 counts that element's sites, in the structure's order.", "The formation energy is relative to antiferromagnetic δ-Mn (lower in r²SCAN than its usual form) and diamond Ge.", "r²SCAN can give a metal moments that are too large, or that the real one lacks, and can choose the wrong order.", "r²SCAN's large moments on Mn made several metals' volumes over 5% too large in our tests."], "structure": {"cell": {"a": 6.586, "c": 3.379}, "sites": [["Mn", "3f", 0.3984, 0, 0], ["Mn", "3g", 0.7377, 0, 0.5], ["Ge", "1a", 0, 0, 0], ["Ge", "2d", "1/3", "2/3", 0.5]], "relaxed_in": "r²SCAN", "before_relaxation": {"source": "a calculated one from the Open Quantum Materials Database", "space_group": "P-62m", "cell": {"a": 6.529, "c": 3.391}, "sites": [["Mn", "3f", 0.399, 0, 0], ["Mn", "3g", 0.7389, 0, 0.5], ["Ge", "1a", 0, 0, 0], ["Ge", "2d", "1/3", "2/3", 0.5]]}}, "values": {"formation_energy_eV_per_atom": -0.178, "energy_above_hull_meV_per_atom": 4, "cohesive_energy_eV_per_atom": 3.62, "band_gap_eV": 0.0, "states_at_fermi_level_per_eV_per_atom": 0.44, "unenhanced_sommerfeld_coefficient_mJ_per_K2_per_mol_of_atoms": 1.03, "density_g_per_cm3": 7.16, "volume_Å3_per_atom": 14.11, "magnetic_order": "ferromagnetic", "kind_of_order_is_decided_in_this_method": true, "net_moment_μB_per_formula_unit": 6.26, "dimensions_of_bonding": 3, "is_polar": false, "nearest_neighbours_Å": {"Mn–Ge": 2.42}, "neighbours": {"Mn1": "5 Ge (1 at 2.62 and 4 at 2.63 Å) and 6 Mn (2 at 2.80 and 4 at 2.86 Å)", "Mn2": "4 Ge (2 at 2.42 and 2 at 2.46 Å) and 8 Mn (2 at 2.80, 4 at 2.86 and 2 at 2.99 Å)", "Ge1": "9 Mn (6 at 2.42 and 3 at 2.62 Å) [tricapped trigonal prism]", "Ge2": "9 Mn (3 at 2.46 and 6 at 2.63 Å)"}, "shortest_distances_of_other_pairs_Å": {"Ge–Ge": 3.38}, "lowest_mixture_of_other_formulas": [{"formula": "Mn5Ge3", "space_group": "P6_3/mcm", "share_of_atoms": 0.533, "formation_energy_eV_per_atom": -0.193, "structure_is_from": "the Materials Project"}, {"formula": "Mn5Ge2", "space_group": "Ibam", "share_of_atoms": 0.467, "formation_energy_eV_per_atom": -0.169, "structure_is_from": "the Materials Project"}], "energy_above_that_mixture_meV_per_atom": 4}, "repeats": [{"of": "relaxation and ground state", "report": ["VASP relaxed Mn₂Ge again in r²SCAN, from our DFT code's structure but with its own starting spins, with VASP's own PAW files and energies of the elements. Our DFT code's values are in brackets.", "It has space group P-62m, with a = 6.583 Å (6.586 Å), c = 3.393 Å (3.379 Å), and no atom shifted by more than 0.004 Å within the cell.", "Formation energy: −0.179 eV per atom (−0.178).", "Volume: 14.15 Å³ per atom (14.11).", "Gap: 0.00 eV (0.00).", "Net moment: 6.27 μB per formula unit (6.26).", "Largest site moment: 3.42 μB (3.41).", "Magnetism: undecided, since the lowest states are too close to rank with confidence. One has a net moment of 0.5 μB per formula unit, and the results here are for another, which is ferromagnetic, with a net moment of 6.27 μB per formula unit (μ₀M = 1.722 T). The moments within atomic spheres, whose radii are about 0.4 of each atom's shortest bond and so grow with it, are Mn1 3.42, Mn2 3.05, Ge1 −0.17, Ge2 −0.19 μB.", "This is the lowest state found from nine collinear starts. On the structure relaxed from parallel spins, rougher runs with fewer k-points give the states these energies in meV per Mn, by the share of Mn1–Mn2 pairs that are opposed: parallel, 0; 2/3 at 2.80 Å and none at 2.86 Å, +71; 1/3 at 2.80 Å and 1/3 at 2.86 Å, +73; half at 2.80 Å and half at 2.86 Å, +80; all at 2.80 Å and all at 2.86 Å, +83. With each relaxed and with the full k-points, the best other state lies 3.3 meV per Mn higher. That state (all at 2.80 Å and all at 2.86 Å) ends in a cell of another shape, which differs from this one by a strain of up to 8%, so the difference isn't a coupling of the spins alone. The list leaves out further states, from +97 up."], "run_times": {"this_calculation": ["The learned potential PET-OMat, finite-difference Hessian to precondition DFT's relaxation, 8 runs: from 7 s (9 atoms) to 16 s (18 atoms) on 4 vCPUs, summing to 86 s."]}}], "notes_on_the_results": {"notes": ["Another structure of this formula, one built by analogy with a form of Ni₂Ge, in space group Pnma, lies 10 meV per atom above the crystal."]}, "run_times": {"relaxation_and_ground_state": ["The learned potential PET-OMat, first guess at the structure, which DFT may not use (9 atoms): 13 s on 4 vCPUs (AMD EPYC).", "Our DFT code, r²SCAN single point, 11 runs (9 atoms, spin-polarised): from 11 s (297 k-points, light settings) to 58 s (960 k-points) on 4 vCPUs (AMD EPYC), summing to 4.9 min.", "Our DFT code, r²SCAN single point, 5 runs (18 atoms, spin-polarised): from 16 s (162 k-points, light settings) to 42 s (360 k-points) on 16 vCPUs (AMD EPYC), summing to 1.9 min.", "Our DFT code, r²SCAN relaxation, 4 runs (spin-polarised): from 14 s (9 atoms, 360 k-points, 2 steps) to 72 s (18 atoms, 162 k-points, 10 steps) on 16 vCPUs (AMD EPYC), summing to 2.3 min.", "Our DFT code, r²SCAN single point with band energies (9 atoms, 960 k-points, bands at 158 k-points, spin-polarised): 32 s on 16 vCPUs (AMD EPYC).", "Together these used 96 vCPU-minutes."]}}